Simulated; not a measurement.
{"formula": "ZnCrTeO6", "space_group": "P-31c", "property": "electric field gradients and quadrupole couplings", "method": {"name": "r²SCAN", "program": "dft", "known_error": "In our tests on 74 crystals, none a known magnet or with a U, 83 quadrupole couplings lay typically 10% from the measured ones, but small ones can be far off, and in four salts with nearly degenerate d orbitals Fe's Mössbauer splittings were mostly 1.6 to 3 times too large."}, "notes": ["The gradients are for atoms at rest. Vzz is the tensor's principal value of largest size. A coupling is the size of eQVzz/h, for the isotope's tabulated quadrupole moment Q (Stone, IAEA, INDC(NDS)-0833, 2021).", "Spin–orbit coupling is left out, which can move the gradients at and beside Te. In our tests it moved some heavy elements' by next to nothing, and Bi's in Bi₂Se₃ by over half.", "The remaining notes are on the crystal's structure and ground state.", "r²SCAN can choose the wrong magnetic order, or give one to a crystal that really has none."], "caution": "Some of these results are doubtful; see the notes after them.", "structure": {"cell": {"a": 5.012, "c": 8.952}, "sites": [["Zn", "2b", 0, 0, 0], ["Cr", "2c", "1/3", "2/3", 0.25], ["Te", "2d", "2/3", "1/3", 0.25], ["O", "12i", 0.0026, 0.3572, 0.134]], "relaxed_in": "r²SCAN", "starting_structure": "a calculated one from the Alexandria database"}, "values": {"sites": {"Zn": {"Vzz_1e21_V_per_m2": -2.69, "asymmetry": 0.94, "Vzz_axis": "towards a neighbouring O", "isotope": "67Zn", "quadrupole_coupling_size_MHz": 7.93, "highest_NQR_line_MHz": 2.12}, "Cr": {"Vzz_1e21_V_per_m2": -7.02, "asymmetry": 0.11, "isotope": "53Cr", "quadrupole_coupling_size_MHz": 25.5, "highest_NQR_line_MHz": 12.8}, "Te": {"Vzz_1e21_V_per_m2": 9.51, "asymmetry": 0.23}, "O": {"Vzz_1e21_V_per_m2": -11.2, "asymmetry": 0.76, "isotope": "17O", "quadrupole_coupling_size_MHz": 6.92, "highest_NQR_line_MHz": 1.9}}}, "ground_state": {"method": "r²SCAN", "program": "dft", "energy_above_hull_meV_per_atom": 62, "magnetic_order": "ferromagnetic"}, "notes_on_the_results": {"notes": ["The gradients are those of the magnetic state, whose order, uneven filling of the orbitals or slight distortion can give a site a gradient or an asymmetry that the structure's symmetry forbids. Where it makes a site's atoms differ, the largest is given. Vzz runs from −11.2 to +6.6 at O. An NQR line leaves out the hyperfine field of that order, which would split it.", "Where the asymmetry is near 1, Vzz's sign and axis say little.", "The remaining notes are on the crystal's structure and ground state.", "A distortion to a lower symmetry strains the crystal by up to 1.3% and shifts atoms by up to 0.08 Å, which is averaged out in the structure that is given.", "Without a U, the gap in r²SCAN of a compound with moments on an open d shell can be several times too narrow."]}, "run_times": {"this_property": ["r²SCAN single point with electric field gradients (18 atoms, 180 k-points, spin-polarised): 21 s on 16 vCPUs (AMD EPYC)."]}}